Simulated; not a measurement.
{"formula": "Er6NiI10", "space_group": "P-1", "property": "effective masses", "method": {"name": "r²SCAN+rVV10 without spin–orbit coupling or phonons, as the bare bands' conductivity masses, averaged over each edge's carriers at 300 K", "program": "Our DFT code and BoltzTraP2 26.3.1", "known_error": "We have no test on the edges of a gap that may lie between d levels, whose masses depend strongly on the functional."}, "notes": ["A carrier's mass is the harmonic mean over directions.", "The distance to the next band is the least at one k-point, among the states within 0.1 eV of the edge.", "Spin–orbit coupling on its heavy atoms can change the masses markedly.", "Real 4f levels, which are left out, can lie within the gap, and then take the place of a band edge.", "Coordinates of k are in the reciprocal axes of the conventional cell.", "The remaining notes are on the crystal's structure and ground state.", "Er is calculated as trivalent, with its 4f electrons held in the core, so their moment and levels are left out. Its PAW file is pslibrary's, regenerated with an added f projector that was set by agreement with VASP.", "The ground state's values with spin–orbit coupling are our DFT code's without it, plus the changes that VASP finds in r²SCAN, since our DFT code can't add it with our PAW files that hold 4f electrons in the core."], "caution": "The crystal's structure or ground state is in some doubt; see the notes after the results.", "structure": {"cell": {"a": 7.492, "b": 9.408, "c": 9.416, "alpha": 107.38, "beta": 97.07, "gamma": 104.99}, "sites": [["Er", "2i", 0.0286, 0.7184, 0.9153], ["Er", "2i", 0.1114, 0.0388, 0.7622], ["Er", "2i", 0.3432, 0.1226, 0.1625], ["Ni", "1a", 0, 0, 0], ["I", "2i", 0.0874, 0.3745, 0.8147], ["I", "2i", 0.2182, 0.7359, 0.6456], ["I", "2i", 0.2671, 0.0907, 0.4681], ["I", "2i", 0.3612, 0.4596, 0.277], ["I", "2i", 0.452, 0.8103, 0.0948]], "relaxed_in": "r²SCAN+rVV10", "starting_structure": "a calculated one from the Materials Project"}, "values": {"electron_mass_mₑ": 0.73, "electron_masses_by_direction_mₑ": {"at 9° from b": 0.58, "at 9° from [10−1]": 0.61, "at 26° from [111]": 1.3}, "electron_density_of_states_mass_mₑ": 1.3, "effective_density_of_conduction_states_at_300_K_per_cm3": 3.5e+19, "conduction_bottom_at": "zone-boundary point k = (0, 0, 0.5)", "distance_to_the_next_conduction_band_eV": 0.07, "hole_mass_mₑ": 1.6, "hole_masses_by_direction_mₑ": {"at 10° from [1−10]": 0.84, "at 25° from [110]": 1.9, "at 8° from the normal to the ab plane": 7.3}, "hole_density_of_states_mass_mₑ": 2.1, "effective_density_of_valence_states_at_300_K_per_cm3": 7.6e+19, "valence_top_at": "zone-boundary point k = (0.5, 0, −0.5)", "distance_to_the_next_valence_band_eV": 0.09}, "ground_state": {"method": "r²SCAN+rVV10", "program": "our DFT code", "energy_above_hull_meV_per_atom": 0, "magnetic_order_without_4f_moments": "none"}, "notes_on_the_results": {"notes": ["The remaining notes are on the crystal's structure and ground state.", "At its size, the gap in r²SCAN+rVV10 is typically 20 to 40% too narrow, by our tests, and can be under half the real one."]}, "run_times": {"this_property": ["Our DFT code, r²SCAN+rVV10 single point with band energies, 6 runs (17 atoms, 45 k-points): from 25 s (bands at 39 k-points) to 86 s (bands at 291 k-points) on 16 vCPUs (AMD EPYC), summing to 6.0 min.", "BoltzTraP2, band interpolation and Boltzmann transport (17 atoms, 7 bands, 611 irreducible k-points): 18 s on 4 vCPUs (AMD EPYC).", "Together these used 97 vCPU-minutes."]}}